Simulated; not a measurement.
{"series": "Si on In's site in different crystals, at a charge of +1, as a scatterer of heat", "what_changes": "the host, in order of its own conductivity", "about": "These values are gathered from the members' own records, and the series may have further members that aren't given here. A pair of members is compared in the methods that have both. The methods disagree on it if two put it in opposite orders, each by more than any stated margin, and it's otherwise too close to tell if one is within that margin. Signs are counted likewise. A percentage is null where the mean size is within the margin. Agreement between methods doesn't show that they're right.", "quantities": [{"quantity": "the thermal resistivity that 1e20 defects per cm³ add at 300 K, in m K/kW", "methods_and_checks": ["Each value is from VASP's force constants in that method, our T-matrix for one defect, and phono3py's Boltzmann equation, with our own sum over the three lowest branches. HSE06 and PBEsol take part of their force constants from r²SCAN, so the three aren't independent. Scattering by free carriers is left out, and for dopants that give them the measured added resistivity is typically four times r²SCAN's. For other impurities r²SCAN's is typically off by a factor of 1.6, either way. Both missed our pass mark of 1.5. Defects nearly always lower the conductivity, so the tally of signs says little here."], "members": [{"member": "In2O3", "note": "It's at 8a (0, 0, 0).", "r²SCAN": 6.84, "HSE06": 6.41, "PBEsol": 7.12}, {"member": "ordered InGaZnO4", "r²SCAN": 5.17, "HSE06": 4.97, "PBEsol": 5.34}, {"member": "InAs", "r²SCAN": 15.3, "HSE06": 13.4, "PBEsol": 16.9}, {"member": "InP", "r²SCAN": 16.8, "HSE06": 15.3, "PBEsol": 17.5}, {"member": "InN", "r²SCAN": 8.9, "HSE06": 8.06, "PBEsol": 8.9}], "agreement": {"all methods": {"on_each_member's_sign": {"agree": 5, "disagree": 0}, "on_each_pair's_order": {"agree": 10, "disagree": 0}}, "HSE06 against r²SCAN": {"on_each_member's_sign": {"agree": 5, "disagree": 0}, "on_each_pair's_order": {"agree": 10, "disagree": 0}, "mean_difference": -0.974, "mean_absolute_difference_as_percent_of_the_mean_size": 9.2, "mean_absolute_difference_in_changes_between_members_as_percent_of_their_mean_size": 14.1}, "PBEsol against r²SCAN": {"on_each_member's_sign": {"agree": 5, "disagree": 0}, "on_each_pair's_order": {"agree": 10, "disagree": 0}, "mean_difference": 0.55, "mean_absolute_difference_as_percent_of_the_mean_size": 5.2, "mean_absolute_difference_in_changes_between_members_as_percent_of_their_mean_size": 11.8}}}, {"quantity": "the fall in the conductivity, as a mean over directions, at 300 K with 1e20 defects per cm³, in per cent", "methods_and_checks": ["Each value is from VASP's force constants in that method, our T-matrix for one defect, and phono3py's Boltzmann equation, with our own sum over the three lowest branches. HSE06 and PBEsol take part of their force constants from r²SCAN, so the three aren't independent. Scattering by free carriers is left out, and for dopants that give them the measured added resistivity is typically four times r²SCAN's. For other impurities r²SCAN's is typically off by a factor of 1.6, either way. Both missed our pass mark of 1.5. Defects nearly always lower the conductivity, so the tally of signs says little here."], "members": [{"member": "In2O3", "note": "It's at 8a (0, 0, 0).", "r²SCAN": 8.1, "HSE06": 7.3, "PBEsol": 8.0}, {"member": "ordered InGaZnO4", "r²SCAN": 11.3, "HSE06": 11.2, "PBEsol": 11.1}, {"member": "InAs", "r²SCAN": 27.9, "HSE06": 27.5, "PBEsol": 26.8}, {"member": "InP", "r²SCAN": 51.6, "HSE06": 51.7, "PBEsol": 47.8}, {"member": "InN", "r²SCAN": 50.3, "HSE06": 50.7, "PBEsol": 49.1}], "agreement": {"margin": 1.0, "all methods": {"on_each_member's_sign": {"agree": 5, "disagree": 0}, "on_each_pair's_order": {"agree": 9, "disagree": 1}}, "HSE06 against r²SCAN": {"on_each_member's_sign": {"agree": 5, "disagree": 0}, "on_each_pair's_order": {"agree": 9, "disagree": 0, "too_close_to_tell": 1}, "mean_difference": -0.16, "mean_absolute_difference_as_percent_of_the_mean_size": 1.2, "mean_absolute_difference_in_changes_between_members_as_percent_of_their_mean_size": 2.3}, "PBEsol against r²SCAN": {"on_each_member's_sign": {"agree": 5, "disagree": 0}, "on_each_pair's_order": {"agree": 9, "disagree": 1}, "mean_difference": -1.28, "mean_absolute_difference_as_percent_of_the_mean_size": 4.3, "mean_absolute_difference_in_changes_between_members_as_percent_of_their_mean_size": 6.7}}}, {"quantity": "the guest's mean stiffness against being moved alone, as a change in per cent from that of the atom that it replaces", "methods_and_checks": ["Each value is from VASP's force constants in that method, our T-matrix for one defect, and phono3py's Boltzmann equation, with our own sum over the three lowest branches. HSE06 and PBEsol take part of their force constants from r²SCAN, so the three aren't independent. Scattering by free carriers is left out, and for dopants that give them the measured added resistivity is typically four times r²SCAN's. For other impurities r²SCAN's is typically off by a factor of 1.6, either way. Both missed our pass mark of 1.5."], "members": [{"member": "In2O3", "note": "It's at 8a (0, 0, 0).", "r²SCAN": 11.0, "HSE06": 14.0, "PBEsol": 13.0}, {"member": "ordered InGaZnO4", "r²SCAN": 15.0, "HSE06": 17.0, "PBEsol": 18.0}, {"member": "InAs", "r²SCAN": 27.0, "HSE06": 31.0, "PBEsol": 28.0}, {"member": "InP", "r²SCAN": 33.0, "HSE06": 36.0, "PBEsol": 32.0}, {"member": "InN", "r²SCAN": 66.0, "HSE06": 65.0, "PBEsol": 66.0}], "agreement": {"margin": 2.0, "all methods": {"on_each_member's_sign": {"agree": 5, "disagree": 0}, "on_each_pair's_order": {"agree": 10, "disagree": 0}}, "HSE06 against r²SCAN": {"on_each_member's_sign": {"agree": 5, "disagree": 0}, "on_each_pair's_order": {"agree": 10, "disagree": 0}, "mean_difference": 2.2, "mean_absolute_difference_as_percent_of_the_mean_size": 8.6, "mean_absolute_difference_in_changes_between_members_as_percent_of_their_mean_size": 8.6}, "PBEsol against r²SCAN": {"on_each_member's_sign": {"agree": 5, "disagree": 0}, "on_each_pair's_order": {"agree": 10, "disagree": 0}, "mean_difference": 1.0, "mean_absolute_difference_as_percent_of_the_mean_size": 4.6, "mean_absolute_difference_in_changes_between_members_as_percent_of_their_mean_size": 7.8}}}]}